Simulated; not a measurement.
{"formula": "Sc4CuC2Bi", "space_group": "P-6m2", "property": "Bader charges", "method": {"name": "r²SCAN, with Bader's analysis of the density", "program": "our DFT code", "known_error": "In our tests on over 100 crystals, our DFT code's and VASP's mean charges of an element differed by 0.01 e in the median, and by about 0.3 e at most, in perchlorates, where our DFT code's match a calculation with all the electrons."}, "notes": ["A Bader charge is not an oxidation state: in a salt it's usually smaller, and in an alloy it also counts how the atoms share the space.", "Our own script averages the atoms' charges, and gives any maximum of the density on a bond between two like atoms of a non-metal or metalloid to those atoms.", "Electrons between the atoms, as in an electride, count as an atom's unless the density has a maximum there.", "The values leave out spin–orbit coupling."], "caution": "The crystal's structure or ground state is in some doubt; see the notes after the results.", "values": {"mean_charges_e": {"Sc": 1.64, "Cu": -1.16, "C": -2.24, "Bi": -0.9}, "mean_basin_volumes_Å3": {"Sc": 10.9, "Cu": 24.9, "C": 18.4, "Bi": 33.8}}, "structure": {"cell": {"a": 3.412, "c": 13.775}, "sites": [["Sc", "2g", 0, 0, 0.3162], ["Sc", "2h", "1/3", "2/3", 0.1426], ["Cu", "1a", 0, 0, 0], ["C", "2i", "2/3", "1/3", 0.2347], ["Bi", "1d", "1/3", "2/3", 0.5]], "relaxed_in": "r²SCAN", "starting_structure": "a calculated one from the Open Quantum Materials Database"}, "ground_state": {"method": "r²SCAN", "program": "our DFT code", "energy_above_hull_meV_per_atom": 85, "magnetic_order": "ferromagnetic", "kind_of_order_is_decided_in_this_method": false}, "notes_on_the_results": {"notes": ["The remaining notes are on the crystal's structure and ground state.", "The magnetic order is undecided, since a rougher run with opposed spins, which are slight within the atomic spheres, ended near or below parallel spins and wasn't followed up. DFT often gives a metal weak moments that the real one lacks, so this one's may not be real."]}, "run_times": {"this_property": ["Our DFT code, r²SCAN single point with Bader charges (8 atoms, 900 k-points, spin-polarised): 1.9 min on 4 vCPUs (Intel Xeon)."]}}